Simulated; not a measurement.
{"formula": "Na2Pa2USe6", "space_group": "C2/m", "property": "Bader charges", "method": {"name": "r²SCAN+rVV10, with Bader's analysis of the density", "program": "our DFT code", "known_error": "In our tests on over 100 crystals, our DFT code's and VASP's mean charges of an element differed by 0.01 e in the median, and by about 0.3 e at most, in perchlorates, where our DFT code's match a calculation with all the electrons."}, "notes": ["A Bader charge is not an oxidation state: in a salt it's usually smaller, and in an alloy it also counts how the atoms share the space.", "Our own script averages the atoms' charges, and gives any maximum of the density on a bond between two like atoms of a non-metal or metalloid to those atoms.", "The values leave out spin–orbit coupling.", "The remaining notes are on the crystal's structure and ground state.", "Few compounds of Pa have been made, so a missing competing phase is likelier than usual.", "A partly filled 5f shell has several states in r²SCAN, and a calculation can end in one that is up to 0.1 eV per atom above the lowest, with another gap and another ranking of the magnetic orders.", "The ground state's moments on protactinium and uranium are the spins alone, without the orbital moments that spin–orbit coupling brings. The real moments on protactinium and uranium, and their order, may be quite different, or they may vanish.", "r²SCAN puts the filled 5f levels of protactinium and uranium too high and the empty ones too low, so the real gap may be much wider than r²SCAN's.", "The ground state's band edges weren't searched for again with spin–orbit coupling, so its gap with that may be too wide. The ground state's two gaps alone don't show whether spin–orbit coupling has inverted the bands.", "r²SCAN+rVV10 can choose the wrong magnetic order, or give one to a crystal that really has none."], "caution": "The crystal's structure or ground state is in some doubt; see the notes after the results.", "structure": {"cell": {"a": 7.114, "b": 12.322, "c": 7.361, "beta": 108.45}, "sites": [["Na", "4g", 0, 0.1661, 0], ["Pa", "4h", 0, 0.3364, 0.5], ["U", "2c", 0, 0, 0.5], ["Se", "4i", 0.2574, 0, 0.2575], ["Se", "8j", 0.2465, 0.1702, 0.7368]], "relaxed_in": "r²SCAN+rVV10", "starting_structure": "a calculated one from the Alexandria database"}, "values": {"mean_charges_e": {"Na": 0.86, "Pa": 1.96, "U": 1.79, "Se": -1.24}, "mean_basin_volumes_Å3": {"Na": 9.5, "Pa": 21.8, "U": 22.3, "Se": 36.6}}, "ground_state": {"method": "r²SCAN+rVV10", "program": "our DFT code", "energy_above_hull_meV_per_atom": 68, "magnetic_order": "antiferromagnetic", "kind_of_order_is_decided_in_this_method": false}, "notes_on_the_results": {"notes": ["The remaining notes are on the crystal's structure and ground state.", "The magnetic order is undecided, since the lowest states are too close to rank with confidence."]}, "run_times": {"this_property": ["Our DFT code, r²SCAN+rVV10 single point with Bader charges (22 atoms, 144 k-points, spin-polarised): 3.9 min on 16 vCPUs (Intel Xeon)."]}}